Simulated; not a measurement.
{"formula": "MgCoIr", "space_group": "Imma", "property": "plasma frequency and Fermi velocity", "method": {"name": "r²SCAN", "program": "The DFT code and BoltzTraP2 26.3.1", "known_error": "In our tests on 28 metals, its plasma frequencies missed the measured ones by 13% in the median and were mostly too high, most of all in the magnets Fe and FeSn, at 1.7 and 2.6 times the measured."}, "notes": ["BoltzTraP2 interpolated the bands from 595 irreducible k-points. The sums over the Fermi surface are at 300 K, without spin–orbit coupling. The plasma frequency is Drude's, unscreened. All electrons are taken to have one mean free path λ, which isn't calculated. Correlations that make electrons heavier are left out.", "These are the figures of the magnetic order that is given, and can change much with that order.", "The remaining notes are on the crystal's structure and ground state.", "r²SCAN puts the magnetic metals Cr, Fe and Co too low in energy beside many of their compounds, so one that has been made can seem unstable, most of all where that element is among its competing phases.", "r²SCAN can give a metal moments that are too large, or that the real one lacks, and can choose the wrong order."], "structure": {"cell": {"a": 4.929, "b": 5.309, "c": 6.791}, "sites": [["Mg", "4e", 0, 0.25, 0.6274], ["Co", "4c", 0.25, 0.25, 0.25], ["Ir", "4a", 0, 0, 0]], "relaxed_in": "r²SCAN", "starting_structure": "a calculated one from the Alexandria database"}, "values": {"plasma_frequency_eV": 4.75, "rms_fermi_velocity_1e5_m_per_s": 5.16, "resistivity_times_mean_free_path_1e-16_ohm_m2": 12.1, "lowest_plasma_frequency_eV": 3.94, "highest_plasma_frequency_eV": 5.23, "resistivity_times_mean_free_path_along_best_axis_1e-16_ohm_m2": 10.2, "resistivity_times_mean_free_path_along_worst_axis_1e-16_ohm_m2": 17.3}, "ground_state": {"method": "r²SCAN", "program": "dft", "energy_above_hull_meV_per_atom": 78, "magnetic_order": "antiferromagnetic"}, "notes_on_the_results": {"notes": ["The plasma frequency is 5.23 eV along c, 4.98 along b and 3.94 along a, with a root mean square of 4.75. On their own k-mesh, these sums have 0.48 states per eV and atom at the Fermi level.", "The resistivity times λ is 10.2 × 10⁻¹⁶ Ω m² along c, 10.8 along b and 17.3 along a, with a harmonic mean of 12.1."]}, "run_times": {"this_property": ["r²SCAN single point with band energies, 3 runs (6 atoms, 10×10×10 k-mesh, spin-polarised): from 20 s (bands at 226 k-points) to 24 s (bands at 320 k-points) on 16 vCPUs (AMD EPYC), summing to 65 s.", "BoltzTraP2, band interpolation and Boltzmann transport, 2 runs (6 atoms, 16 bands): 12 s (226 irreducible k-points) and 14 s (595 irreducible k-points) on 4 vCPUs (Intel Xeon).", "Together these used 19 vCPU-minutes."]}}